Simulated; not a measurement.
{"step": "Hf(NH3)F2* → HfF2* + NH3*", "face": "HfN(100)", "about": "Part of a network of reactions for the thermal atomic layer deposition of HfN on itself. The slab was cut from the crystal at rev-vdW-DF2's lattice (a = 4.529 Å), and is 6.9 Å thick, with its lowest 50% of atoms held and Hf and N outermost. In rev-vdW-DF2 it had the lowest surface energy of 6 endings with the film's own formula, of 6 low-index faces that aren't polar, each in its smallest cell. In rev-vdW-DF2's tests of this slab with Cl, CO and an adatom, a finer k-mesh than the energies' moved an energy of adsorption by up to 0.02 eV (1.1%), a wider cell (where the site was the same) by 0.01 eV (0.6%), and more held layers by 0.07 eV (3.0%), where the percentages are of those energies' mean size. Its low work function can bring the program's warning of density in the vacuum, but 7.5 Å more vacuum moved the energies of NH₃, NH₂ and Br by at most 0.001 eV (0.1% of their binding). Vibrations are taken on a rigid slab, so by the reduced mass the stretch of a bond to one of its N, other than H's, can be a quarter or more too low.", "method": "Plane-wave PAW DFT in our DFT code. rev-vdW-DF2 made the structures and vibrations, from starts that learned potentials proposed, and r²SCAN+rVV10, optB88-vdW and RPBE are single points on those structures. optB88-vdW is close kin to rev-vdW-DF2, so their agreement shows little, and RPBE has no dispersion, so it binds large fragments too weakly. A star marks what is adsorbed. Each fragment is alone in its cell on a clean face, where a film that grows is crowded and rough. Energies are electronic, with no zero-point energy unless they say so. The slab is Hf40N40, with its lowest 40 atoms held, in a cell of 1.03 nm² by 25 Å, with a dipole correction. Its k-mesh is 2×2 shifted for structures and 3×3 for energies, which are extrapolated from a Gaussian smearing of 0.2 eV. Each energy had a search for lower electronic states. rev-vdW-DF2's also tested for a magnet, and the other methods have spin only where it found one. Wavenumbers are with the slab held still, so by the reduced mass the stretch of a bond to one of its atoms is too low, by up to about half where that atom is much the lighter. Reactants and products are each at their lowest found, and apart, from runs that aren't among those timed here. Atoms count as bonded within 1.22 times the sum of their covalent radii plus 0.1 Å, and hollows of different stacking aren't told apart.", "search": "The learned potential PET-MAD began 18 scans and 40 guesses with the bonds half made, and refined the lowest, which it also tried at 24 other places. Another learned potential climbed from 32 copies of the lowest tops. DFT tried 2 of the lowest paths, and a lower one may exist. Moves between sites and conformers are taken to be faster than the step. One calculator jumped between all these structures, which is the likely cause of any warning on its trajectory's energy.", "known_errors": ["Against 15 barriers of small molecules on Ru, Rh, Ir and NiAl, derived from measurements (three are those of functionals that match molecular beams, one of them RPBE), the mean absolute error was 0.41 eV (46% of the mean size) in rev-vdW-DF2, 0.50 (55%) in r²SCAN+rVV10, 0.35 (39%) in optB88-vdW and 0.16 (18%) in RPBE. On average rev-vdW-DF2 put the 7 from the gas 0.56 eV (77%) too low, the 5 splittings on the surface 0.29 eV (31%) too low and the 3 recombinations 0.28 eV (22%) too high. In rev-vdW-DF2, 29 differences between them of over 0.2 eV (0.87 on average) were 58% off, and 86% had the right sign. So rev-vdW-DF2 missed our pass mark (0.2 eV and 25%, with differences under 50% off and 85% right in sign). RPBE met it. Trends between faces are barely tested. No measured case had a halogen, a precursor or a large ligand, or was on Mo or a silicide.", "In all 26 whole reactions that were checked against tabulated enthalpies (of metal halides, carbonyls and RuO₄), all four methods put the way from the gaseous precursor to the film too far uphill, by a mean 1.6 to 1.9 eV a molecule (47% to 57% of the mean size). Their spread doesn't show this error, and how it's shared among the steps is unknown.", "A random 162 steps were searched again on PET-MAD alone, about three times as hard and from another seed. In rev-vdW-DF2 its top was over 0.1 eV lower (about 14% of a typical barrier) in 24, and that much higher in 11. Only 10 of the lower ones were converged saddles that lead to the products, and those were at most 0.5 eV lower.", "As a test of the program alone, VASP made r²SCAN+rVV10 single points on the same structures for 1099 steps of smaller fragments without spin. Its barriers differed from our DFT code's by a mean 0.004 eV (0.6% of their mean size), and by at most 0.03."], "outcome": "The top is a saddle that was converged on DFT's forces, with a negative curvature along its mode. DFT relaxations from its two sides gave the structures before and after it. Those could stop at 0.05 eV/Å, so either may be a shelf and no true minimum.", "top_above_the_reactants_eV": {"rev-vdW-DF2": 0.92, "r²SCAN+rVV10": 1.01, "optB88-vdW": 0.91, "RPBE": 0.95, "range": "0.10 eV, 11% of their mean size (0.10 eV without RPBE)"}, "reaction_energy_eV": {"rev-vdW-DF2": 0.04, "r²SCAN+rVV10": 0.08, "optB88-vdW": 0.03, "RPBE": 0.23, "range": "0.20 eV, of values near zero (0.05 eV without RPBE)", "signs": "too near zero to tell"}, "rates": {"about": "By transition-state theory, at kT/h over the highest in free energy of the top and the two sides, with no tunnelling, diffusion or count of equivalent paths. Where two fragments meet, a constant is per site, and is to be multiplied by both coverages. The adsorbate's atoms vibrate harmonically on a rigid slab, with imaginary modes and those under 50 cm⁻¹ raised to that, which understates the entropy of what is loosely bound.", "°C": [200, 300, 400], "forward": {"rev-vdW-DF2_zero_point_change_to_the_top_eV": -0.04, "rev-vdW-DF2_prefactor_over_the_top_at_300_°C_per_s": "4.2e+12", "log10_rate_constant_per_s": {"rev-vdW-DF2": [3.3, 4.9, 6.1], "r²SCAN+rVV10": [2.2, 4.1, 5.4], "optB88-vdW": [3.3, 5.0, 6.2], "RPBE": [2.9, 4.6, 5.8], "range": [1.1, 0.9, 0.8], "range_without_RPBE": [1.1, 0.9, 0.8]}}, "backward": {"rev-vdW-DF2_zero_point_change_to_the_top_eV": -0.05, "rev-vdW-DF2_prefactor_over_the_top_at_300_°C_per_s": "1.2e+13", "log10_rate_constant_per_s": {"rev-vdW-DF2": [4.2, 5.8, 6.9], "r²SCAN+rVV10": [3.6, 5.3, 6.5], "optB88-vdW": [4.1, 5.7, 6.9], "RPBE": [5.9, 7.2, 8.1], "range": [2.3, 1.9, 1.6], "range_without_RPBE": [0.6, 0.5, 0.4]}}}, "in_rev-vdW-DF2": {"apart": {"Hf(NH3)F2*": "Hf to 4 Hf and 1 N; F to 1 Hf (×2)", "HfF2*": "Hf to 4 Hf and 1 N; F to 1 Hf (×2)", "NH3*": "N to 1 Hf"}, "along_the_path": {"before": {"eV_against_the_top_on_the_structures_mesh": -0.91, "parting_Hf1–N4_Å": 2.38, "bonded": "Hf to 4 Hf and 1 N; F to 1 Hf (×2)"}, "top": {"eV_against_the_top_on_the_structures_mesh": 0.0, "parting_Hf1–N4_Å": 3.09, "bonded": "Hf to 4 Hf and 1 N; F to 1 Hf (×2)"}, "after": {"eV_against_the_top_on_the_structures_mesh": -0.43, "parting_Hf1–N4_Å": 3.33, "bonded": "Hf to 4 Hf and 1 N; F to 1 Hf (×2); N to 1 Hf"}}, "at_the_top": {"bonds_to_the_slab_Å": {"Hf1–N(s)": [2.02], "Hf1–Hf(s)": [3.09, 3.11, 3.11, 3.11], "F2–Hf(s)": [2.28], "F3–Hf(s)": [2.28]}, "own_bonds_Å": {"Hf1–F2": 2.05, "Hf1–F3": 2.05, "N4–H5": 1.03, "N4–H6": 1.03, "N4–H7": 1.03}, "bader_charge_e": -0.29, "bader_charges_e": {"Hf1": 1.36, "F2": -0.8, "F3": -0.8, "N4": -1.09, "H5": 0.34, "H6": 0.34, "H7": 0.35}, "work_function_eV": {"clean": 2.87, "with_it": 2.66}, "d_band_centre_of_the_bonded_atoms_when_clean_eV": 1.44, "largest_move_of_a_slab_atom_Å": 0.13, "wavenumbers_cm-1": "152i 24i 66 80 88 135 141 155 172 226 246 295 311 444 452 1082 1587 1594 3257 3373 3430", "structure_Å": "Hf1 0.00 0.00 1.98; F2 -1.78 0.99 2.19; F3 1.86 -0.83 2.18; N4 1.29 2.59 3.06; H5 0.57 3.03 3.64; H6 2.05 2.29 3.68; H7 1.68 3.34 2.47; Hf(s) 1.05 2.09 -0.08; Hf(s) 2.09 -1.05 -0.07; Hf(s) -2.09 1.04 -0.07; Hf(s) -1.05 -2.10 -0.03; N(s) 0.00 -0.01 -0.05"}}, "run_times": ["a search for a fragment's poses with the learned potential PET-MAD (87 atoms): 332 s on 16 vCPUs (AMD EPYC).", "a search for a step's saddles with the learned potential PET-MAD (87 atoms): 1,317 s on 16 vCPUs (AMD EPYC).", "rev-vdW-DF2 search for a saddle and its ends in our DFT code, with the learned potential PET-MAD choosing the steps, 2 runs (87 atoms): 658 to 1,114 s each on 16 vCPUs (AMD EPYC).", "rev-vdW-DF2 relaxation of a slab in our DFT code (80 atoms): 41 s on 16 vCPUs (AMD EPYC).", "rev-vdW-DF2 single point on a slab in our DFT code, with a search for lower electronic states, 3 runs (80 to 87 atoms): 50 to 663 s each on 16 vCPUs (AMD EPYC, Intel Xeon).", "r²SCAN+rVV10 single point on a slab in our DFT code, with a search for lower electronic states, 2 runs (80 to 87 atoms): 185 to 524 s each on 16 vCPUs (AMD EPYC, Intel Xeon).", "optB88-vdW single point on a slab in our DFT code, with a search for lower electronic states, 2 runs (80 to 87 atoms): 68 to 242 s each on 16 vCPUs (AMD EPYC, Intel Xeon).", "RPBE single point on a slab in our DFT code, with a search for lower electronic states, 2 runs (80 to 87 atoms): 60 to 128 s each on 16 vCPUs (AMD EPYC, Intel Xeon).", "searches for saddles and their ends with a learned potential, and not DFT (87 atoms): 32 s on one shared H100.", "rev-vdW-DF2 force constants of an adsorbate by finite differences in our DFT code, 2 runs (87 atoms): 588 to 953 s each on 16 vCPUs (AMD EPYC, Intel Xeon)."]}